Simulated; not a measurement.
{"formula": "InAlS3", "space_group": "Cmc2_1", "property": "band gap under pressure", "method": {"name": "r²SCAN+rVV10, from cells of slightly less and more volume with the shape and atoms relaxed, at 0 K", "program": "dft", "known_error": "In our tests of r²SCAN on nine mostly stiff crystals without moments, the gap's dE/d ln V was on average 1.0 eV from the measured one and its dE/dP 7 meV per GPa, though a soft crystal's error per GPa can be many times that."}, "notes": ["Its molecules, chains or layers are only weakly bound to one another, so the modulus, and any slope per GPa, is rough.", "The remaining notes are on the crystal's structure and ground state.", "The gap in r²SCAN+rVV10 is typically 20 to 30% too narrow, by our tests."], "caution": "Some of these results are doubtful; see the notes after them.", "structure": {"cell": {"a": 3.763, "b": 19.274, "c": 6.139}, "sites": [["In", "4a", 0, 0.1665, 0], ["Al", "4a", 0, 0.3857, 0.0603], ["S", "4a", 0, 0.065, 0.7016], ["S", "4a", 0, 0.2808, 0.2391], ["S", "4a", 0, 0.3949, 0.6996]], "relaxed_in": "r²SCAN+rVV10", "starting_structure": "a calculated one from the Alexandria database"}, "values": {"gap_slope_with_pressure_meV_per_GPa": 4.2, "gap_slope_with_log_volume_eV": -0.14, "least_direct_gap_slope_with_log_volume_eV": 0.22, "hydrostatic_bulk_modulus_GPa": 33.4}, "ground_state": {"method": "r²SCAN+rVV10", "program": "dft", "energy_above_hull_meV_per_atom": 3, "band_gap_eV": 2.49, "magnetic_order": "none"}, "notes_on_the_results": {"notes": ["With 2% less and more volume (steps of 0.02 in ln V), and the shape and atoms relaxed, the pressure changes by +0.76 and −0.58 GPa, which is a bulk modulus of 33.4 GPa. Each 1% of volume changes a by 0.11%, b by 0.73% and c by 0.16%.", "The r²SCAN+rVV10 gap changes by +4 meV when squeezed and by −2 meV when stretched, so dE/d ln V is −0.14 eV and dE/dP is 4.2 meV per GPa.", "The least direct gap changes by −4 meV when squeezed and by +5 meV when stretched, so its dE/d ln V is 0.22 eV and its dE/dP is −6.6 meV per GPa.", "A slope of under 1 eV in the volume is within the method's error, so even its sign is unsure."]}, "run_times": {"this_property": ["r²SCAN+rVV10 relaxation in a fixed cell, 8 runs (10 atoms, 200 k-points): from 9 s (2 steps) to 33 s (5 steps) on 16 vCPUs, summing to 2.4 min.", "r²SCAN+rVV10 single point with band energies, 3 runs (10 atoms, 40 k-points, bands at 66 k-points): 7 to 10 s each on 16 vCPUs (AMD EPYC), summing to 24 s.", "Together these used 45 vCPU-minutes."]}}